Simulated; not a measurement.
{"formula": "ScFe4P2", "space_group": "P4_2/mnm", "property": "plasma frequency and Fermi velocity", "method": {"name": "r²SCAN", "program": "The DFT code and BoltzTraP2 26.3.1", "known_error": "In our tests on 28 metals, its plasma frequencies missed the measured ones by 13% in the median and were mostly too high, most of all in the magnets Fe and FeSn, at 1.7 and 2.6 times the measured."}, "notes": ["BoltzTraP2 interpolated the bands from 728 irreducible k-points. The sums over the Fermi surface are at 300 K, without spin–orbit coupling. The plasma frequency is Drude's, unscreened. All electrons are taken to have one mean free path λ, which isn't calculated. Correlations that make electrons heavier are left out.", "These are the figures of the magnetic order that is given, and can change much with that order.", "The remaining notes are on the crystal's structure and ground state.", "r²SCAN puts the magnetic metals Cr, Fe and Co too low in energy beside many of their compounds, so one that has been made can seem unstable, most of all where that element is among its competing phases.", "r²SCAN can give a metal moments that are too large, or that the real one lacks, and can choose the wrong order."], "structure": {"cell": {"a": 7.197, "c": 3.529}, "sites": [["Sc", "2a", 0, 0, 0], ["Fe", "8i", 0.1611, 0.5863, 0], ["P", "4f", 0.2914, 0.2914, 0]], "relaxed_in": "r²SCAN", "starting_structure": "a calculated one from the Materials Project"}, "values": {"plasma_frequency_eV": 2.97, "rms_fermi_velocity_1e5_m_per_s": 2.6, "resistivity_times_mean_free_path_1e-16_ohm_m2": 16.7, "lowest_plasma_frequency_eV": 2.61, "highest_plasma_frequency_eV": 3.58, "resistivity_times_mean_free_path_along_best_axis_1e-16_ohm_m2": 13.1, "resistivity_times_mean_free_path_along_worst_axis_1e-16_ohm_m2": 19.5, "spin_polarisation_of_current_percent": 25}, "ground_state": {"method": "r²SCAN", "program": "dft", "energy_above_hull_meV_per_atom": 19, "magnetic_order": "ferromagnetic"}, "notes_on_the_results": {"notes": ["The plasma frequency is 2.61 eV in the ab plane and 3.58 along c, with a root mean square of 2.97.", "The resistivity times λ is 19.5 × 10⁻¹⁶ Ω m² in the ab plane and 13.1 along c, with a harmonic mean of 16.7.", "The mean plasma frequency is 2.35 eV for the majority spin and 1.81 eV for the minority spin, which add in squares. In these sums the two spins have 0.17 and 0.48 states per eV and atom, with root-mean-square velocities of 3.99 and 1.85 × 10⁵ m/s. With one relaxation time, the current's spin polarisation is 25%, in favour of the majority spin."]}, "run_times": {"this_property": ["r²SCAN single point with band energies, 8 runs (14 atoms, 504 k-points, spin-polarised): from 18 s (bands at 54 k-points) to 44 s (bands at 320 k-points) on 16 vCPUs (AMD EPYC), summing to 4.0 min.", "BoltzTraP2, band interpolation and Boltzmann transport, 4 runs (14 atoms): from 5 s (13 bands, 54 irreducible k-points) to 13 s (16 bands, 728 irreducible k-points) on 4 vCPUs (AMD EPYC), summing to 32 s.", "Together these used 66 vCPU-minutes."]}}